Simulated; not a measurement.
{"material": "amorphous Al₁O₁.₀₉N₀.₂₇ on monolayer WSe₂", "family": "amorphous insulators on monolayer channels", "design": {"channel": "WSe2", "host": "Al", "guest": null, "share": 0.3, "nitrogen": 0.2}, "what": "one periodic stack of amorphous Al₁O₁.₀₉N₀.₂₇ and monolayer WSe₂, with two interfaces", "formula": "Al64W12H8N18O73Se24", "method": "A stack is periodic, with one perfect trigonal prismatic sheet of 12 formula units between the two faces of a film of the insulator. The film was melted and quenched alone by the learned potential PET-MAD, with every mass set to 25 u, and four hydrogens on each face, which extra anions balance (two H₂O in an oxide). Restraints kept it within 21 Å, the anions apart, and each hydrogen on an anion near its face. That potential, with D3's dispersion, laid the sheet on the film and set the stack's height. Then r²SCAN+rVV10 relaxed its atoms for up to about eight steps at Γ, and r²SCAN at one other k-point lined up the sheet and the film's middle by the potentials at their atoms. The insulator's edges are medians over 6 cells of the glass alone, which PET-MAD quenched and r²SCAN relaxed. They are from PBE0 with 1/ε∞ of exact exchange, in one snapshot of PET-MAD's zero-point and 300 K vibrations. The sheet is cut from the 2H crystal, as r²SCAN+rVV10 relaxes that. Its edges are the free sheet's in HSE06, each moved as spin–orbit coupling moves r²SCAN's. The code is our DFT code, but for the crystal, the spin–orbit shifts and the glass's ε∞, which are VASP's.", "check_against_measurements": {"summary": "This method failed its check, against 20 barriers for holes by photoemission on MoS₂ and WS₂ of one or more layers. A change of insulator was 1.31 eV off (root mean square), where 0.5 was allowed and predicting no change gives 1.28. The values were 1.0 eV off, and the worst, one each of TiO₂ and ZnO, 2.5 eV. Three changes of channel on silica were 0.95 eV off, against 0.57. Six conduction edges by internal photoemission were from 0.4 eV too low to 1.4 eV too high. These figures are from before hydrogen was tethered to the anions in the melt. The channel's gap, which the barrier for electrons subtracts, is unchecked, as are the density, the permittivity and the bonds.", "properties": {}}, "caveats": ["The barriers rest on the dipoles of the film's faces, which the potential and the assumed amount of hydrogen set, and the standard errors leave that out. The potential feels no long-range field, and nothing keeps a film unpolarised. So a stack's barriers are for the film's middle, between faces whose own can differ by 2 eV. An insulator that is grown on a sheet may meet it quite differently, and its screening of the sheet's gap isn't included.", "A stack has a gap if r²SCAN gives it over 0.3 eV at its one k-point. The others are averaged in, and the mean is unsound if they are the majority.", "By our own rule, a cell is partly crystallised if its cations' strongest Bragg peak is over half a perfect crystal's. Glassy ones have 0.15 to 0.4 of it, and some lie between.", "The hybrid's gaps of these glasses can miss those of real films by about 2 eV either way. Silica's is 9.9 eV against a measured 8.9 (Afanas'ev and Stesmans, 2000).", "The quick quench leaves defects in some films, such as molecules of water, or silicon with under four anions."], "this_stack": {"electron_barrier_ev": 1.852, "hole_barrier_ev": 2.309, "r2scan_gap_at_one_k_point_ev": 1.959}, "mean_of_all_stacks": {"electron_barrier_ev": 1.09, "hole_barrier_ev": 3.073, "percent_with_a_gap": 100.0}, "partly_crystallised": false, "strongest_bragg_peak_of_the_cations": 0.152, "closest_pair_across_without_hydrogen": {"atoms": "Se–O", "angstrom": 3.14}, "hydrogens_on_no_anion": 0, "oxygens_with_two_or_more_hydrogens": 0, "quench_ps": 14.4, "structure_from_learned_potential": {"lattice_angstrom": [[11.424, 0.0, 0.0], [-5.712, 9.894, 0.0], [0.0, 0.0, 26.491]], "sites_fractional": [["W", 0.1511, 0.6503, 0.0633], ["Se", 0.8183, 0.3173, 0.0007], ["Se", 0.8194, 0.3183, 0.126], ["W", 0.3176, 0.9835, 0.0637], ["Se", 0.9852, 0.6509, 0.0003], ["Se", 0.9861, 0.6529, 0.1259], ["W", 0.1517, 0.1508, 0.0634], ["Se", 0.8183, 0.817, 0.0005], ["Se", 0.8193, 0.8177, 0.1263], ["W", 0.3187, 0.484, 0.0635], ["Se", 0.9856, 0.1506, 0.0002], ["Se", 0.9854, 0.1508, 0.1263], ["W", 0.4841, 0.8155, 0.0634], ["Se", 0.1519, 0.4837, 0.0003], ["Se", 0.1506, 0.4833, 0.1256], ["W", 0.4855, 0.3183, 0.0641], ["Se", 0.1528, 0.9848, 0.0003], ["Se", 0.1516, 0.9844, 0.1262], ["W", 0.6517, 0.6508, 0.0637], ["Se", 0.3193, 0.3175, 0.0009], ["Se", 0.318, 0.3172, 0.1265], ["W", 0.82, 0.9842, 0.0633], ["Se", 0.4853, 0.6502, 0.0005], ["Se", 0.4846, 0.6502, 0.1265], ["W", 0.6525, 0.1509, 0.0636], ["Se", 0.3174, 0.8166, 0.0014], ["Se", 0.318, 0.8164, 0.126], ["W", 0.8192, 0.4852, 0.0636], ["Se", 0.4855, 0.1512, 0.0016], ["Se", 0.4848, 0.15, 0.1263], ["W", 0.9857, 0.8184, 0.0631], ["Se", 0.6519, 0.4842, 0.0011], ["Se", 0.6529, 0.485, 0.1268], ["W", 0.9851, 0.3166, 0.0631], ["Se", 0.652, 0.9837, 0.001], ["Se", 0.6515, 0.9821, 0.1254], ["N", 0.0758, 0.8838, 0.722], ["Al", 0.4604, 0.9031, 0.3661], ["N", 0.8455, 0.958, 0.4374], ["N", 0.8435, 0.5759, 0.7098], ["O", 0.2557, 0.0152, 0.332], ["N", 0.6249, 0.9871, 0.3977], ["Al", 0.7978, 0.5447, 0.2774], ["N", 0.565, 0.5458, 0.7265], ["O", 0.4417, 0.8376, 0.7939], ["O", 0.6298, 0.9541, 0.5941], ["Al", 0.7458, 0.5861, 0.5134], ["Al", 0.469, 0.5636, 0.5654], ["Al", 0.9988, 0.9876, 0.7452], ["Al", 0.1941, 0.8543, 0.7574], ["Al", 0.2984, 0.1256, 0.5851], ["Al", 0.6692, 0.4403, 0.7132], ["Al", 0.6411, 0.4919, 0.6059], ["O", 0.3063, 0.8397, 0.7109], ["Al", 0.1679, 0.2445, 0.6597], ["O", 0.3277, 0.5915, 0.7217], ["Al", 0.0124, 0.5538, 0.7977], ["Al", 0.1756, 0.0894, 0.4846], ["O", 0.4274, 0.584, 0.3027], ["O", 0.6575, 0.4772, 0.3947], ["N", 0.7074, 0.3601, 0.3016], ["O", 0.9005, 0.1281, 0.5787], ["O", 0.3267, 0.5513, 0.6162], ["Al", 0.6276, 0.7988, 0.499], ["N", 0.4015, 0.2004, 0.2636], ["O", 0.6396, 0.9603, 0.504], ["O", 0.1704, 0.4544, 0.3479], ["Al", 0.7859, 0.7502, 0.5934], ["O", 0.9645, 0.4857, 0.4649], ["Al", 0.5424, 0.2873, 0.5104], ["N", 0.2115, 0.5201, 0.4496], ["Al", 0.9692, 0.5356, 0.6833], ["N", 0.8635, 0.6909, 0.4525], ["O", 0.5611, 0.4678, 0.5428], ["Al", 0.2163, 0.6314, 0.6072], ["Al", 0.6331, 0.9877, 0.2779], ["O", 0.1191, 0.7598, 0.3978], ["Al", 0.5341, 0.0094, 0.4589], ["Al", 0.5421, 0.3575, 0.2956], ["O", 0.6999, 0.3085, 0.7411], ["O", 0.0902, 0.632, 0.6401], ["O", 0.1521, 0.0014, 0.4308], ["Al", 0.0518, 0.516, 0.2583], ["O", 0.4385, 0.2748, 0.7581], ["O", 0.3998, 0.4706, 0.4236], ["O", 0.2926, 0.2038, 0.8491], ["O", 0.0139, 0.996, 0.5159], ["O", 0.1347, 0.2232, 0.468], ["Al", 0.2583, 0.8663, 0.5325], ["Al", 0.7825, 0.3149, 0.472], ["N", 0.4469, 0.94, 0.895], ["O", 0.4786, 0.2069, 0.5739], ["Al", 0.4801, 0.3757, 0.4103], ["Al", 0.4396, 0.5679, 0.6709], ["O", 0.2175, 0.5441, 0.2437], ["O", 0.0471, 0.0758, 0.7991], ["O", 0.4815, 0.7097, 0.5374], ["O", 0.1393, 0.2029, 0.3095], ["Al", 0.4462, 0.9642, 0.829], ["O", 0.8307, 0.8238, 0.7454], ["O", 0.6847, 0.1274, 0.2312], ["O", 0.3071, 0.9823, 0.7998], ["O", 0.2704, 0.9186, 0.2288], ["O", 0.1312, 0.4987, 0.559], ["O", 0.7895, 0.1145, 0.6788], ["O", 0.2494, 0.0192, 0.5303], ["O", 0.8834, 0.3601, 0.67], ["Al", 0.1567, 0.2335, 0.8216], ["Al", 0.2865, 0.6005, 0.3124], ["O", 0.0571, 0.2805, 0.8565], ["Al", 0.8916, 0.2401, 0.628], ["O", 0.6034, 0.1718, 0.4882], ["O", 0.5189, 0.0515, 0.6553], ["O", 0.8035, 0.601, 0.5797], ["N", 0.5677, 0.8125, 0.6968], ["O", 0.6405, 0.8432, 0.2747], ["O", 0.2512, 0.0079, 0.6367], ["Al", 0.0377, 0.6592, 0.3447], ["Al", 0.6912, 0.8683, 0.4016], ["Al", 0.3848, 0.6209, 0.4166], ["O", 0.005, 0.3081, 0.7525], ["Al", 0.9507, 0.1443, 0.4485], ["O", 0.3929, 0.9714, 0.4088], ["O", 0.9677, 0.3405, 0.2782], ["O", 0.1514, 0.6566, 0.3008], ["O", 0.0401, 0.72, 0.7939], ["Al", 0.0619, 0.4345, 0.4027], ["O", 0.4725, 0.9638, 0.3023], ["O", 0.4258, 0.3052, 0.3493], ["O", 0.875, 0.398, 0.8245], ["O", 0.1278, 0.7162, 0.5029], ["Al", 0.7024, 0.2625, 0.8032], ["O", 0.7532, 0.1272, 0.3149], ["Al", 0.3583, 0.0187, 0.2789], ["Al", 0.3415, 0.9197, 0.6501], ["Al", 0.889, 0.8597, 0.4789], ["O", 0.5507, 0.7399, 0.4395], ["N", 0.9592, 0.2431, 0.3901], ["Al", 0.751, 0.0986, 0.5454], ["N", 0.9367, 0.8963, 0.6172], ["O", 0.8548, 0.2071, 0.4888], ["Al", 0.9998, 0.0484, 0.5778], ["Al", 0.1729, 0.4696, 0.7548], ["Al", 0.0554, 0.2853, 0.3274], ["N", 0.1841, 0.1957, 0.5927], ["Al", 0.1203, 0.5519, 0.4994], ["Al", 0.3916, 0.1611, 0.8056], ["O", 0.4059, 0.8982, 0.5019], ["O", 0.7745, 0.1605, 0.7897], ["O", 0.5395, 0.1596, 0.8284], ["Al", 0.8318, 0.2485, 0.7239], ["Al", 0.5987, 0.6818, 0.2991], ["Al", 0.6331, 0.9724, 0.6602], ["O", 0.078, 0.3242, 0.6362], ["Al", 0.5989, 0.21, 0.6202], ["O", 0.9179, 0.5353, 0.2386], ["O", 0.7431, 0.2228, 0.5882], ["O", 0.2575, 0.3744, 0.781], ["O", 0.3707, 0.7225, 0.3669], ["O", 0.3174, 0.4308, 0.5332], ["O", 0.6206, 0.364, 0.6492], ["O", 0.4204, 0.2688, 0.4644], ["Al", 0.2306, 0.9421, 0.3942], ["N", 0.5917, 0.6185, 0.6226], ["Al", 0.0789, 0.9497, 0.6591], ["O", 0.3261, 0.3737, 0.6818], ["N", 0.873, 0.6414, 0.3348], ["Al", 0.3988, 0.3981, 0.7439], ["O", 0.1545, 0.5367, 0.819], ["O", 0.0719, 0.5492, 0.7368], ["Al", 0.6632, 0.7327, 0.7209], ["Al", 0.1932, 0.3863, 0.582], ["Al", 0.4827, 0.8606, 0.5561], ["Al", 0.7772, 0.6587, 0.3869], ["O", 0.7178, 0.4174, 0.4981], ["Al", 0.7872, 0.267, 0.2758], ["O", 0.0725, 0.0944, 0.6916], ["O", 0.6345, 0.5416, 0.276], ["Al", 0.7692, 0.156, 0.3806], ["Al", 0.2747, 0.1811, 0.3166], ["Al", 0.0096, 0.6688, 0.4511], ["Al", 0.4138, 0.7715, 0.7343], ["Al", 0.9252, 0.7293, 0.7431], ["O", 0.962, 0.494, 0.371], ["Al", 0.778, 0.4288, 0.3664], ["O", 0.69, 0.7392, 0.3602], ["O", 0.7405, 0.286, 0.405], ["N", 0.3224, 0.8173, 0.5921], ["Al", 0.9376, 0.2718, 0.8152], ["N", 0.7479, 0.7582, 0.525], ["Al", 0.2662, 0.3951, 0.4699], ["H", 0.3826, 0.2046, 0.2262], ["H", 0.2441, 0.4873, 0.2262], ["H", 0.23, 0.8229, 0.2339], ["H", 0.6757, 0.122, 0.1948], ["H", 0.4887, 0.0156, 0.9204], ["H", 0.4311, 0.8528, 0.9105], ["H", 0.2567, 0.1417, 0.8773], ["H", 0.1519, 0.4817, 0.8476]]}, "structure_after_r2scan": {"lattice_angstrom": [[11.424, 0.0, 0.0], [-5.712, 9.894, 0.0], [0.0, 0.0, 26.491]], "sites_fractional": [["W", 0.1329, 0.6092, 0.0603], ["Se", 0.7991, 0.2755, 0.9974], ["Se", 0.8017, 0.2783, 0.1229], ["W", 0.2993, 0.9417, 0.0609], ["Se", 0.9666, 0.6096, 0.9969], ["Se", 0.967, 0.6105, 0.123], ["W", 0.1325, 0.1088, 0.0607], ["Se", 0.799, 0.7759, 0.9977], ["Se", 0.8005, 0.7757, 0.124], ["W", 0.2998, 0.4426, 0.0606], ["Se", 0.966, 0.108, 0.9973], ["Se", 0.9667, 0.1095, 0.124], ["W", 0.465, 0.7749, 0.0609], ["Se", 0.1332, 0.4422, 0.9972], ["Se", 0.1317, 0.4416, 0.123], ["W", 0.467, 0.2766, 0.0614], ["Se", 0.1339, 0.9431, 0.9974], ["Se", 0.1324, 0.9421, 0.1237], ["W", 0.6328, 0.6093, 0.061], ["Se", 0.3002, 0.2758, 0.9979], ["Se", 0.299, 0.2757, 0.124], ["W", 0.8006, 0.9426, 0.0611], ["Se", 0.4663, 0.6093, 0.9977], ["Se", 0.4657, 0.6089, 0.1241], ["W", 0.6329, 0.1094, 0.0609], ["Se", 0.2993, 0.7758, 0.9974], ["Se", 0.2984, 0.7747, 0.124], ["W", 0.8001, 0.4437, 0.0602], ["Se", 0.4657, 0.1101, 0.9985], ["Se", 0.4657, 0.1087, 0.1242], ["W", 0.9666, 0.7763, 0.0602], ["Se", 0.6323, 0.4427, 0.9978], ["Se", 0.6344, 0.4435, 0.1242], ["W", 0.9663, 0.2747, 0.0601], ["Se", 0.6338, 0.9422, 0.9986], ["Se", 0.6324, 0.9414, 0.1239], ["N", 0.0833, 0.8947, 0.7233], ["Al", 0.4628, 0.9111, 0.3667], ["N", 0.8481, 0.9663, 0.4375], ["N", 0.8505, 0.589, 0.7099], ["O", 0.2582, 0.0211, 0.3315], ["N", 0.628, 0.9965, 0.398], ["Al", 0.8001, 0.553, 0.2777], ["N", 0.5691, 0.5522, 0.728], ["O", 0.4419, 0.8431, 0.7951], ["O", 0.6339, 0.9637, 0.5952], ["Al", 0.7485, 0.5954, 0.5135], ["Al", 0.4724, 0.5732, 0.5662], ["Al", 0.0053, 0.9975, 0.7462], ["Al", 0.1997, 0.863, 0.7594], ["Al", 0.3036, 0.1356, 0.5858], ["Al", 0.677, 0.454, 0.713], ["Al", 0.6434, 0.5005, 0.6056], ["O", 0.3118, 0.8502, 0.712], ["Al", 0.1716, 0.2533, 0.6605], ["O", 0.3323, 0.6004, 0.722], ["Al", 0.0154, 0.5631, 0.7984], ["Al", 0.1795, 0.0987, 0.485], ["O", 0.4292, 0.5925, 0.3018], ["O", 0.6597, 0.4853, 0.3952], ["N", 0.7102, 0.3687, 0.302], ["O", 0.9047, 0.1366, 0.5795], ["O", 0.3304, 0.5593, 0.6169], ["Al", 0.6315, 0.8085, 0.4997], ["N", 0.406, 0.2086, 0.2637], ["O", 0.6427, 0.9697, 0.505], ["O", 0.1729, 0.4612, 0.3471], ["Al", 0.79, 0.7589, 0.5942], ["O", 0.9655, 0.4949, 0.467], ["Al", 0.546, 0.2964, 0.5106], ["N", 0.2137, 0.5281, 0.4498], ["Al", 0.9745, 0.5459, 0.6839], ["N", 0.8654, 0.7, 0.453], ["O", 0.5636, 0.4774, 0.5428], ["Al", 0.2209, 0.6402, 0.608], ["Al", 0.6352, 0.9956, 0.2782], ["O", 0.1214, 0.769, 0.3987], ["Al", 0.5374, 0.0183, 0.4596], ["Al", 0.5451, 0.3658, 0.2963], ["O", 0.7025, 0.3195, 0.7416], ["O", 0.0942, 0.6407, 0.6404], ["O", 0.1575, 0.0132, 0.4306], ["Al", 0.054, 0.5249, 0.2589], ["O", 0.4288, 0.274, 0.7609], ["O", 0.4031, 0.4798, 0.424], ["O", 0.2986, 0.2184, 0.8529], ["O", 0.0179, 0.0051, 0.5162], ["O", 0.1382, 0.2322, 0.4687], ["Al", 0.2617, 0.8753, 0.5336], ["Al", 0.7869, 0.3253, 0.4724], ["N", 0.4695, 0.9461, 0.8961], ["O", 0.4839, 0.2174, 0.5744], ["Al", 0.4827, 0.3842, 0.4108], ["Al", 0.4426, 0.5734, 0.6716], ["O", 0.2186, 0.5539, 0.2426], ["O", 0.0579, 0.0865, 0.7997], ["O", 0.4853, 0.7197, 0.5381], ["O", 0.1425, 0.2101, 0.3088], ["Al", 0.4524, 0.9725, 0.8303], ["O", 0.8363, 0.8331, 0.7473], ["O", 0.6832, 0.1343, 0.2314], ["O", 0.3096, 0.9872, 0.804], ["O", 0.284, 0.9319, 0.2262], ["O", 0.1353, 0.5078, 0.5596], ["O", 0.7939, 0.1248, 0.6795], ["O", 0.2539, 0.0294, 0.5309], ["O", 0.8878, 0.3703, 0.6708], ["Al", 0.1621, 0.2444, 0.8233], ["Al", 0.2886, 0.6087, 0.3121], ["O", 0.0578, 0.2865, 0.8577], ["Al", 0.8961, 0.2502, 0.6287], ["O", 0.6067, 0.1813, 0.4882], ["O", 0.524, 0.062, 0.6561], ["O", 0.8057, 0.6094, 0.5797], ["N", 0.5746, 0.8228, 0.6988], ["O", 0.6426, 0.8511, 0.2747], ["O", 0.2561, 0.0177, 0.6373], ["Al", 0.0409, 0.6676, 0.3457], ["Al", 0.694, 0.8768, 0.4017], ["Al", 0.3877, 0.6299, 0.4173], ["O", 0.008, 0.3189, 0.7539], ["Al", 0.9539, 0.1525, 0.4486], ["O", 0.395, 0.9788, 0.4095], ["O", 0.9693, 0.3488, 0.2781], ["O", 0.154, 0.6643, 0.3017], ["O", 0.0435, 0.7291, 0.7953], ["Al", 0.0666, 0.4415, 0.4023], ["O", 0.4753, 0.9716, 0.3029], ["O", 0.4278, 0.3117, 0.35], ["O", 0.8771, 0.4083, 0.8251], ["O", 0.1314, 0.7262, 0.5034], ["Al", 0.704, 0.2728, 0.8037], ["O", 0.758, 0.1349, 0.3146], ["Al", 0.3622, 0.0266, 0.2788], ["Al", 0.3465, 0.9301, 0.6512], ["Al", 0.8919, 0.8689, 0.4794], ["O", 0.5537, 0.749, 0.4402], ["N", 0.9632, 0.2505, 0.3899], ["Al", 0.7557, 0.1079, 0.5461], ["N", 0.9426, 0.9043, 0.6175], ["O", 0.8581, 0.2156, 0.4891], ["Al", 0.0042, 0.0571, 0.5785], ["Al", 0.1773, 0.4796, 0.7557], ["Al", 0.0575, 0.2918, 0.3267], ["N", 0.1888, 0.2055, 0.5931], ["Al", 0.1226, 0.5608, 0.5001], ["Al", 0.3903, 0.166, 0.8096], ["O", 0.4093, 0.9079, 0.5028], ["O", 0.7768, 0.1712, 0.7902], ["O", 0.5426, 0.168, 0.8303], ["Al", 0.8353, 0.2587, 0.7247], ["Al", 0.6008, 0.6895, 0.2989], ["Al", 0.638, 0.9813, 0.6614], ["O", 0.0818, 0.3328, 0.6369], ["Al", 0.6044, 0.2204, 0.6211], ["O", 0.9206, 0.5445, 0.2387], ["O", 0.7481, 0.233, 0.5886], ["O", 0.2609, 0.3857, 0.7822], ["O", 0.3736, 0.7303, 0.3673], ["O", 0.321, 0.4404, 0.5336], ["O", 0.6264, 0.3748, 0.6493], ["O", 0.4224, 0.2776, 0.465], ["Al", 0.2332, 0.9503, 0.3944], ["N", 0.5936, 0.6259, 0.6233], ["Al", 0.0837, 0.958, 0.66], ["O", 0.33, 0.3814, 0.6828], ["N", 0.8744, 0.6459, 0.336], ["Al", 0.4016, 0.4041, 0.7454], ["O", 0.1571, 0.5458, 0.8199], ["O", 0.0771, 0.5601, 0.7377], ["Al", 0.6677, 0.7402, 0.7228], ["Al", 0.1967, 0.3945, 0.5826], ["Al", 0.4874, 0.8711, 0.5568], ["Al", 0.7794, 0.6672, 0.3875], ["O", 0.72, 0.4264, 0.4983], ["Al", 0.7885, 0.2745, 0.2757], ["O", 0.0757, 0.1025, 0.6919], ["O", 0.6367, 0.5494, 0.2763], ["Al", 0.773, 0.1651, 0.3805], ["Al", 0.2775, 0.1879, 0.3166], ["Al", 0.0116, 0.6772, 0.452], ["Al", 0.4188, 0.78, 0.7351], ["Al", 0.9321, 0.7404, 0.7444], ["O", 0.9674, 0.5037, 0.3725], ["Al", 0.7829, 0.4394, 0.3668], ["O", 0.6916, 0.7468, 0.3604], ["O", 0.746, 0.2959, 0.4051], ["N", 0.3273, 0.827, 0.5931], ["Al", 0.94, 0.2817, 0.8164], ["N", 0.7518, 0.7681, 0.5257], ["Al", 0.2699, 0.4038, 0.4704], ["H", 0.3875, 0.2133, 0.2264], ["H", 0.2449, 0.4973, 0.2248], ["H", 0.2461, 0.8359, 0.2292], ["H", 0.6434, 0.1357, 0.1995], ["H", 0.5377, 0.025, 0.9169], ["H", 0.4791, 0.8646, 0.9041], ["H", 0.2756, 0.1784, 0.8861], ["H", 0.159, 0.497, 0.8495]]}, "definitions": "The barrier for holes is the channel's valence edge less the insulator's, and that for electrons is the insulator's conduction edge less the channel's. By our own rule, the glass's valence edge passes over one filled level for every 20 anions, which in oxides usually puts it 0.2 to 0.7 eV under the highest, and with nitrogen can put it further. Its conduction edge passes over up to as many empty levels that are spread over fewer than ten atoms.", "run_times": ["r²SCAN and HSE06 on the channel in our DFT code, 2 runs (3 to 12 atoms): 24 to 45 s each on 16 vCPUs (AMD EPYC, Intel Xeon).", "melt, quench and vibrations of the glass with PET-MAD, 6 runs (130 atoms): 1,934 to 3,005 s each on 4 vCPUs (AMD EPYC).", "r²SCAN relaxation of the glass in our DFT code, 6 runs (130 atoms): 76 to 394 s each on 16 vCPUs (AMD EPYC, Intel Xeon).", "levels of the glass in our DFT code, once with HSE06 and twice with dielectric-dependent PBE0, 6 runs (130 atoms): 138 to 437 s each on 16 vCPUs (AMD EPYC, Intel Xeon).", "melt and quench of the film with PET-MAD, 16 runs (163 atoms): 1,079 to 4,240 s each on 4 vCPUs (AMD EPYC, Intel Xeon).", "relaxation of the sheet on the film with PET-MAD and D3, 16 runs (199 atoms): 601 to 981 s each on 4 vCPUs (AMD EPYC).", "r²SCAN+rVV10 relaxation of the stack in our DFT code, 16 runs (199 atoms): 67 to 233 s each on 16 vCPUs (AMD EPYC, Intel Xeon)."]}